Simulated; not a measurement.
{"formula": "Mg2NiZn2", "space_group": "Ibam", "property": "orbital make-up of the electronic states", "method": {"name": "r²SCAN, with Löwdin's projections of the states", "program": "our DFT code", "known_error": "In our tests on 61 crystals, our DFT code and VASP agreed within 0.05 eV on a centre and 1 point on a share nine times in ten, but another choice of orbitals often changes a share by 10 to 60% of itself, and typically moves a centre by 0.1 eV, or by 0.3 for an early metal's d and 0.7 for a metal's p."}, "notes": ["Our DFT code projects the states on free atoms' orbitals, made orthogonal by Löwdin's method, and our own script averages over energy, so counts and shares are approximate.", "A shell's centre is the mean energy of the middle 80% of its filled states, over all its element's atoms, and its marks are the means around their 10% and 90% points. Its count includes its share of the bonds, so a formally empty shell has one too.", "In our tests against measurement (in arXiv:1505.05245 and arXiv:2007.11150), r²SCAN put the d states of Zn and Cd 1.6 to 3.2 eV too high.", "Energies are from the Fermi level, and states are counted down to −12 eV, or −17 for Zn 3d. A shell may have gaps between its marks, so its centre is a mean and needn't be a level. Weight in a distant band can pull a mark far out, and the centre too.", "Densities of states are of both spins, and are converged to about 5%, except beside narrow peaks and in dips. Those at the Fermi level are averaged over about 0.1 eV, so beside a steep edge they take in its tail."], "caution": "Some of these results are doubtful; see the notes after them.", "structure": {"cell": {"a": 5.495, "b": 11.821, "c": 4.967}, "sites": [["Mg", "8j", 0.1803, 0.1744, 0], ["Ni", "4a", 0, 0, 0.25], ["Zn", "8j", 0.1618, 0.4198, 0]], "relaxed_in": "r²SCAN", "starting_structure": "a calculated one from the Open Quantum Materials Database"}, "values": {"filled_shells": {"Ni 3d": {"electrons_per_atom": 9.1, "centre_eV": -1.87, "lower_mark_eV": -3.2, "upper_mark_eV": -0.9}, "Zn 3d": {"electrons_per_atom": 10.0, "centre_eV": -7.63, "lower_mark_eV": -7.9, "upper_mark_eV": -7.4}}, "states_at_the_fermi_level_per_eV_per_atom": 0.28, "mean_states_per_eV_per_atom_in_ranges_from_the_fermi_level": {"−1.5 to 0 eV": 0.61, "−0.3 to 0 eV": 0.25, "0 to 0.3 eV": 0.35, "0 to 1.5 eV": 0.35}, "shares_at_the_fermi_level_percent": {"Ni 3d": 25, "Zn 3d": 1, "the rest": 74}, "states_at_the_fermi_level_per_eV_per_atom_of_its_element": {"Ni 3d": 0.35, "Zn 3d": 0.006}}, "ground_state": {"method": "r²SCAN", "program": "our DFT code", "energy_above_hull_meV_per_atom": 115, "magnetic_order": "none"}, "notes_on_the_results": {"notes": ["Within 1.5 eV of the Fermi level the density of states, per eV and atom and averaged over about 0.1 eV, is highest (1.28) at the lower end of that range. Within 1.5 eV of the Fermi level it is lowest (0.24) at −0.10 eV.", "The rest of the states lies in shells that aren't named, such as most elements' outer s, or in no orbital, as between the atoms. At the Fermi level it is so large that the named shells are a poor description. Most metals' empty p shells aren't projected on, so their neighbours' counts and shares take in part of that weight."]}, "run_times": {"this_property": ["Our DFT code, r²SCAN single point with density of states (10 atoms, 8×8×8 k-mesh, 14×14×14 k-mesh for the density of states): 41 s on 16 vCPUs (Intel Xeon)."]}}